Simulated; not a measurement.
{"formula": "NbIrGe", "space_group": "Pnma", "property": "band gap", "method": {"name": "HSE06, without phonons or spin–orbit coupling, but for the values that name the coupling", "program": "dft", "known_error": "In our tests HSE06 closed several narrow gaps, of up to 0.3 eV, and an optical one of 0.75 eV. A zero can also be false where the real crystal has a lower symmetry."}, "notes": ["The remaining notes are on the crystal's structure and ground state.", "A real form can lie above another if it is made at high pressure or temperature. DFT can also misrank two forms, as r²SCAN puts rutile above anatase, and hcp Co above bcc."], "structure": {"cell": {"a": 6.491, "b": 3.887, "c": 7.41}, "sites": [["Nb", "4c", 0.0255, 0.25, 0.1776], ["Ir", "4c", 0.1434, 0.25, 0.5623], ["Ge", "4c", 0.2608, 0.25, 0.8767]], "relaxed_in": "r²SCAN", "starting_structure": "a measured one from the Crystallography Open Database"}, "values": {"band_gap_eV": 0.0, "band_gap_with_spin_orbit_eV": 0.0}, "ground_state": {"method": "r²SCAN", "program": "dft", "energy_above_hull_meV_per_atom": 138, "band_gap_eV": 0.0, "band_gap_with_spin_orbit_eV": 0.0, "magnetic_order": "none"}, "notes_on_the_results": {"notes": ["The valence and conduction bands overlap, by at least 0.51 eV.", "When HSE06 is made self-consistent with spin–orbit coupling, any gap is still under 0.05 eV.", "The remaining notes are on the crystal's structure and ground state.", "The crystal lies 138 meV per atom above another structure of this formula, one from Alexandria in space group F-43m."]}, "run_times": {"this_property": ["HSE06 single point with band energies (12 atoms, 108 k-points, bands at 8 k-points): 3.1 min on 16 vCPUs (AMD EPYC).", "HSE06+SOC single point with band energies (12 atoms, 108 k-points, bands at 3 k-points): 11 min on 32 vCPUs (AMD EPYC).", "Together these used 6.6 vCPU-hours."]}}